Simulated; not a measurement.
{"series": "H₂S splitting across P–O in amorphous films", "what_changes": "the film", "about": "These values are gathered from the members' own records, and the series may have further members that aren't given here. A pair of members is compared in the methods that have both. The methods disagree on it if two put it in opposite orders, each by more than any stated margin, and it's otherwise too close to tell if one is within that margin. Signs are counted likewise. A percentage is null where the mean size is within the margin. Agreement between methods doesn't show that they're right.", "quantities": [{"quantity": "the lowest top over the free gas, in eV", "methods_and_checks": ["Plane-wave PAW DFT in VASP 6.6.1, at Γ, in periodic amorphous cells with no surface, which a learned potential quenched or annealed and DFT relaxed. The learned potential PET-MAD searched the bonds, and r²SCAN+rVV10 repeated a few. The other methods are single points at its structures. A molecule H–Y splits across a bond M–X, to give M–Y and X–H. It reacts, with no second one to help it, and energies have no zero-point term. A top is a path's highest saddle, and its barrier counts from the lowest minimum found before it, inside the film. A lowest value is among the few bonds that DFT repeated, and a typical one is a mean over about three near the potential's median. Energies over the free gas include the strain of making room in a cell of fixed volume, which a surface would spare, and which can outweigh the bonds' own energies in a dense film or for a large molecule. At a metal, Y usually ends among several cations, of which M is only one and needn't be the nearest, so a film's different bonds can give much the same products. In a silicate X may have no second Si, so that the reaction there cuts no bridge between two Si. These reactions missed our thin check against measurements: the lowest energies of reaction were about 1.1 eV (530%) too low, the measured ones lay between our lowest and typical ones, and one of three orders was wrong. In small molecules all four functionals put such tops about 0.2 eV (15%) under CCSD(T)'s, so their agreement doesn't bound the error. A typical value is also unsure by about 0.2 eV (11 to 27%), from the choice of bonds. In films with a metal, a harder search moved values by up to 0.4 eV (about half their size), and a large molecule's typical ones by far more."], "members": [{"member": "borophosphosilicate glass with three B and two P to 14 Si", "note": "The path's stretches weren't all joined by saddles' own descents, so it may have a further hump.", "r²SCAN+rVV10": 1.01, "r²SCAN": 1.36, "rev-vdW-DF2": 0.95, "PBE0-D3(BJ)": 1.04}, {"member": "phosphosilicate glass with one P to eight Si", "note": "The path's stretches weren't all joined by saddles' own descents, so it may have a further hump.", "r²SCAN+rVV10": 1.33, "r²SCAN": 1.66, "rev-vdW-DF2": 1.26, "PBE0-D3(BJ)": 1.31}], "agreement": {"margin": 0.1, "all methods": {"on_each_member's_sign": {"agree": 2, "disagree": 0}, "on_each_pair's_order": {"agree": 1, "disagree": 0}}, "r²SCAN against r²SCAN+rVV10": {"on_each_member's_sign": {"agree": 2, "disagree": 0}, "on_each_pair's_order": {"agree": 1, "disagree": 0}, "mean_difference": 0.34, "mean_absolute_difference_as_percent_of_the_mean_size": 29.1, "mean_absolute_difference_in_changes_between_members_as_percent_of_their_mean_size": 6.3}, "rev-vdW-DF2 against r²SCAN+rVV10": {"on_each_member's_sign": {"agree": 2, "disagree": 0}, "on_each_pair's_order": {"agree": 1, "disagree": 0}, "mean_difference": -0.065, "mean_absolute_difference_as_percent_of_the_mean_size": 5.6, "mean_absolute_difference_in_changes_between_members_as_percent_of_their_mean_size": 3.1}, "PBE0-D3(BJ) against r²SCAN+rVV10": {"on_each_member's_sign": {"agree": 2, "disagree": 0}, "on_each_pair's_order": {"agree": 1, "disagree": 0}, "mean_difference": 0.005, "mean_absolute_difference_as_percent_of_the_mean_size": 2.1, "mean_absolute_difference_in_changes_between_members_as_percent_of_their_mean_size": 15.6}}}, {"quantity": "the barrier at the bond with the lowest top, in eV", "methods_and_checks": ["Plane-wave PAW DFT in VASP 6.6.1, at Γ, in periodic amorphous cells with no surface, which a learned potential quenched or annealed and DFT relaxed. The learned potential PET-MAD searched the bonds, and r²SCAN+rVV10 repeated a few. The other methods are single points at its structures. A molecule H–Y splits across a bond M–X, to give M–Y and X–H. It reacts, with no second one to help it, and energies have no zero-point term. A top is a path's highest saddle, and its barrier counts from the lowest minimum found before it, inside the film. A lowest value is among the few bonds that DFT repeated, and a typical one is a mean over about three near the potential's median. Energies over the free gas include the strain of making room in a cell of fixed volume, which a surface would spare, and which can outweigh the bonds' own energies in a dense film or for a large molecule. At a metal, Y usually ends among several cations, of which M is only one and needn't be the nearest, so a film's different bonds can give much the same products. In a silicate X may have no second Si, so that the reaction there cuts no bridge between two Si. These reactions missed our thin check against measurements: the lowest energies of reaction were about 1.1 eV (530%) too low, the measured ones lay between our lowest and typical ones, and one of three orders was wrong. In small molecules all four functionals put such tops about 0.2 eV (15%) under CCSD(T)'s, so their agreement doesn't bound the error. A typical value is also unsure by about 0.2 eV (11 to 27%), from the choice of bonds. In films with a metal, a harder search moved values by up to 0.4 eV (about half their size), and a large molecule's typical ones by far more."], "members": [{"member": "borophosphosilicate glass with three B and two P to 14 Si", "note": "The path's stretches weren't all joined by saddles' own descents, so it may have a further hump.", "r²SCAN+rVV10": 1.34, "r²SCAN": 1.36, "rev-vdW-DF2": 1.22, "PBE0-D3(BJ)": 1.38}, {"member": "phosphosilicate glass with one P to eight Si", "note": "The path's stretches weren't all joined by saddles' own descents, so it may have a further hump.", "r²SCAN+rVV10": 1.76, "r²SCAN": 1.77, "rev-vdW-DF2": 1.63, "PBE0-D3(BJ)": 1.74}], "agreement": {"margin": 0.1, "all methods": {"on_each_member's_sign": {"agree": 2, "disagree": 0}, "on_each_pair's_order": {"agree": 1, "disagree": 0}}, "r²SCAN against r²SCAN+rVV10": {"on_each_member's_sign": {"agree": 2, "disagree": 0}, "on_each_pair's_order": {"agree": 1, "disagree": 0}, "mean_difference": 0.015, "mean_absolute_difference_as_percent_of_the_mean_size": 1.0, "mean_absolute_difference_in_changes_between_members_as_percent_of_their_mean_size": 2.4}, "rev-vdW-DF2 against r²SCAN+rVV10": {"on_each_member's_sign": {"agree": 2, "disagree": 0}, "on_each_pair's_order": {"agree": 1, "disagree": 0}, "mean_difference": -0.125, "mean_absolute_difference_as_percent_of_the_mean_size": 8.1, "mean_absolute_difference_in_changes_between_members_as_percent_of_their_mean_size": 2.4}, "PBE0-D3(BJ) against r²SCAN+rVV10": {"on_each_member's_sign": {"agree": 2, "disagree": 0}, "on_each_pair's_order": {"agree": 1, "disagree": 0}, "mean_difference": 0.01, "mean_absolute_difference_as_percent_of_the_mean_size": 1.9, "mean_absolute_difference_in_changes_between_members_as_percent_of_their_mean_size": 14.3}}}, {"quantity": "the lowest energy of reaction, in eV", "methods_and_checks": ["Plane-wave PAW DFT in VASP 6.6.1, at Γ, in periodic amorphous cells with no surface, which a learned potential quenched or annealed and DFT relaxed. The learned potential PET-MAD searched the bonds, and r²SCAN+rVV10 repeated a few. The other methods are single points at its structures. A molecule H–Y splits across a bond M–X, to give M–Y and X–H. It reacts, with no second one to help it, and energies have no zero-point term. A top is a path's highest saddle, and its barrier counts from the lowest minimum found before it, inside the film. A lowest value is among the few bonds that DFT repeated, and a typical one is a mean over about three near the potential's median. Energies over the free gas include the strain of making room in a cell of fixed volume, which a surface would spare, and which can outweigh the bonds' own energies in a dense film or for a large molecule. At a metal, Y usually ends among several cations, of which M is only one and needn't be the nearest, so a film's different bonds can give much the same products. In a silicate X may have no second Si, so that the reaction there cuts no bridge between two Si. These reactions missed our thin check against measurements: the lowest energies of reaction were about 1.1 eV (530%) too low, the measured ones lay between our lowest and typical ones, and one of three orders was wrong. In small molecules all four functionals put such tops about 0.2 eV (15%) under CCSD(T)'s, so their agreement doesn't bound the error. A typical value is also unsure by about 0.2 eV (11 to 27%), from the choice of bonds. In films with a metal, a harder search moved values by up to 0.4 eV (about half their size), and a large molecule's typical ones by far more."], "members": [{"member": "borophosphosilicate glass with three B and two P to 14 Si", "r²SCAN+rVV10": -0.25, "r²SCAN": 0.08, "rev-vdW-DF2": -0.14, "PBE0-D3(BJ)": -0.31}, {"member": "phosphosilicate glass with one P to eight Si", "r²SCAN+rVV10": -0.21, "r²SCAN": 0.1, "rev-vdW-DF2": -0.24, "PBE0-D3(BJ)": -0.26}], "agreement": {"margin": 0.1, "all methods": {"on_each_member's_sign": {"agree": 0, "disagree": 0, "too_close_to_tell": 2}, "on_each_pair's_order": {"agree": 0, "disagree": 0, "too_close_to_tell": 1}}, "r²SCAN against r²SCAN+rVV10": {"on_each_member's_sign": {"agree": 0, "disagree": 0, "too_close_to_tell": 2}, "on_each_pair's_order": {"agree": 0, "disagree": 0, "too_close_to_tell": 1}, "mean_difference": 0.32, "mean_absolute_difference_as_percent_of_the_mean_size": 139.1, "mean_absolute_difference_in_changes_between_members_as_percent_of_their_mean_size": null}, "rev-vdW-DF2 against r²SCAN+rVV10": {"on_each_member's_sign": {"agree": 2, "disagree": 0}, "on_each_pair's_order": {"agree": 0, "disagree": 0, "too_close_to_tell": 1}, "mean_difference": 0.04, "mean_absolute_difference_as_percent_of_the_mean_size": 30.4, "mean_absolute_difference_in_changes_between_members_as_percent_of_their_mean_size": null}, "PBE0-D3(BJ) against r²SCAN+rVV10": {"on_each_member's_sign": {"agree": 2, "disagree": 0}, "on_each_pair's_order": {"agree": 0, "disagree": 0, "too_close_to_tell": 1}, "mean_difference": -0.055, "mean_absolute_difference_as_percent_of_the_mean_size": 23.9, "mean_absolute_difference_in_changes_between_members_as_percent_of_their_mean_size": null}}}, {"quantity": "a typical top over the free gas, in eV", "methods_and_checks": ["Plane-wave PAW DFT in VASP 6.6.1, at Γ, in periodic amorphous cells with no surface, which a learned potential quenched or annealed and DFT relaxed. The learned potential PET-MAD searched the bonds, and r²SCAN+rVV10 repeated a few. The other methods are single points at its structures. A molecule H–Y splits across a bond M–X, to give M–Y and X–H. It reacts, with no second one to help it, and energies have no zero-point term. A top is a path's highest saddle, and its barrier counts from the lowest minimum found before it, inside the film. A lowest value is among the few bonds that DFT repeated, and a typical one is a mean over about three near the potential's median. Energies over the free gas include the strain of making room in a cell of fixed volume, which a surface would spare, and which can outweigh the bonds' own energies in a dense film or for a large molecule. At a metal, Y usually ends among several cations, of which M is only one and needn't be the nearest, so a film's different bonds can give much the same products. In a silicate X may have no second Si, so that the reaction there cuts no bridge between two Si. These reactions missed our thin check against measurements: the lowest energies of reaction were about 1.1 eV (530%) too low, the measured ones lay between our lowest and typical ones, and one of three orders was wrong. In small molecules all four functionals put such tops about 0.2 eV (15%) under CCSD(T)'s, so their agreement doesn't bound the error. A typical value is also unsure by about 0.2 eV (11 to 27%), from the choice of bonds. In films with a metal, a harder search moved values by up to 0.4 eV (about half their size), and a large molecule's typical ones by far more."], "members": [{"member": "borophosphosilicate glass with three B and two P to 14 Si", "note": "It's over 3 bonds. A doubt at one of them: The path's stretches weren't all joined by saddles' own descents, so it may have a further hump. A doubt at one of them: The path's stretches weren't all joined by saddles' own descents, so it may have a further hump.", "r²SCAN+rVV10": 2.09, "r²SCAN": 2.45, "rev-vdW-DF2": 1.96, "PBE0-D3(BJ)": 2.14}, {"member": "phosphosilicate glass with one P to eight Si", "note": "It's over 3 bonds. A doubt at one of them: The path's stretches weren't all joined by saddles' own descents, so it may have a further hump. A doubt at one of them: The path's stretches weren't all joined by saddles' own descents, so it may have a further hump. The path's own end is only 0.15 eV under its top, so the way on to the products' lowest form may pass higher. A doubt at one of them: The path's stretches weren't all joined by saddles' own descents, so it may have a further hump.", "r²SCAN+rVV10": 1.94, "r²SCAN": 2.3, "rev-vdW-DF2": 1.88, "PBE0-D3(BJ)": 1.94}], "agreement": {"margin": 0.1, "all methods": {"on_each_member's_sign": {"agree": 2, "disagree": 0}, "on_each_pair's_order": {"agree": 0, "disagree": 0, "too_close_to_tell": 1}}, "r²SCAN against r²SCAN+rVV10": {"on_each_member's_sign": {"agree": 2, "disagree": 0}, "on_each_pair's_order": {"agree": 1, "disagree": 0}, "mean_difference": 0.36, "mean_absolute_difference_as_percent_of_the_mean_size": 17.9, "mean_absolute_difference_in_changes_between_members_as_percent_of_their_mean_size": 0.0}, "rev-vdW-DF2 against r²SCAN+rVV10": {"on_each_member's_sign": {"agree": 2, "disagree": 0}, "on_each_pair's_order": {"agree": 0, "disagree": 0, "too_close_to_tell": 1}, "mean_difference": -0.095, "mean_absolute_difference_as_percent_of_the_mean_size": 4.7, "mean_absolute_difference_in_changes_between_members_as_percent_of_their_mean_size": 46.7}, "PBE0-D3(BJ) against r²SCAN+rVV10": {"on_each_member's_sign": {"agree": 2, "disagree": 0}, "on_each_pair's_order": {"agree": 1, "disagree": 0}, "mean_difference": 0.025, "mean_absolute_difference_as_percent_of_the_mean_size": 1.2, "mean_absolute_difference_in_changes_between_members_as_percent_of_their_mean_size": 33.3}}}, {"quantity": "a typical barrier, in eV", "methods_and_checks": ["Plane-wave PAW DFT in VASP 6.6.1, at Γ, in periodic amorphous cells with no surface, which a learned potential quenched or annealed and DFT relaxed. The learned potential PET-MAD searched the bonds, and r²SCAN+rVV10 repeated a few. The other methods are single points at its structures. A molecule H–Y splits across a bond M–X, to give M–Y and X–H. It reacts, with no second one to help it, and energies have no zero-point term. A top is a path's highest saddle, and its barrier counts from the lowest minimum found before it, inside the film. A lowest value is among the few bonds that DFT repeated, and a typical one is a mean over about three near the potential's median. Energies over the free gas include the strain of making room in a cell of fixed volume, which a surface would spare, and which can outweigh the bonds' own energies in a dense film or for a large molecule. At a metal, Y usually ends among several cations, of which M is only one and needn't be the nearest, so a film's different bonds can give much the same products. In a silicate X may have no second Si, so that the reaction there cuts no bridge between two Si. These reactions missed our thin check against measurements: the lowest energies of reaction were about 1.1 eV (530%) too low, the measured ones lay between our lowest and typical ones, and one of three orders was wrong. In small molecules all four functionals put such tops about 0.2 eV (15%) under CCSD(T)'s, so their agreement doesn't bound the error. A typical value is also unsure by about 0.2 eV (11 to 27%), from the choice of bonds. In films with a metal, a harder search moved values by up to 0.4 eV (about half their size), and a large molecule's typical ones by far more."], "members": [{"member": "borophosphosilicate glass with three B and two P to 14 Si", "note": "It's over 3 bonds. A doubt at one of them: The path's stretches weren't all joined by saddles' own descents, so it may have a further hump. A doubt at one of them: The path's stretches weren't all joined by saddles' own descents, so it may have a further hump.", "r²SCAN+rVV10": 2.19, "r²SCAN": 2.21, "rev-vdW-DF2": 1.98, "PBE0-D3(BJ)": 2.24}, {"member": "phosphosilicate glass with one P to eight Si", "note": "It's over 3 bonds. A doubt at one of them: The path's stretches weren't all joined by saddles' own descents, so it may have a further hump. A doubt at one of them: The path's stretches weren't all joined by saddles' own descents, so it may have a further hump. The path's own end is only 0.15 eV under its top, so the way on to the products' lowest form may pass higher. A doubt at one of them: The path's stretches weren't all joined by saddles' own descents, so it may have a further hump.", "r²SCAN+rVV10": 2.26, "r²SCAN": 2.29, "rev-vdW-DF2": 2.13, "PBE0-D3(BJ)": 2.27}], "agreement": {"margin": 0.1, "all methods": {"on_each_member's_sign": {"agree": 2, "disagree": 0}, "on_each_pair's_order": {"agree": 0, "disagree": 0, "too_close_to_tell": 1}}, "r²SCAN against r²SCAN+rVV10": {"on_each_member's_sign": {"agree": 2, "disagree": 0}, "on_each_pair's_order": {"agree": 0, "disagree": 0, "too_close_to_tell": 1}, "mean_difference": 0.025, "mean_absolute_difference_as_percent_of_the_mean_size": 1.1, "mean_absolute_difference_in_changes_between_members_as_percent_of_their_mean_size": null}, "rev-vdW-DF2 against r²SCAN+rVV10": {"on_each_member's_sign": {"agree": 2, "disagree": 0}, "on_each_pair's_order": {"agree": 0, "disagree": 0, "too_close_to_tell": 1}, "mean_difference": -0.17, "mean_absolute_difference_as_percent_of_the_mean_size": 7.6, "mean_absolute_difference_in_changes_between_members_as_percent_of_their_mean_size": null}, "PBE0-D3(BJ) against r²SCAN+rVV10": {"on_each_member's_sign": {"agree": 2, "disagree": 0}, "on_each_pair's_order": {"agree": 0, "disagree": 0, "too_close_to_tell": 1}, "mean_difference": 0.03, "mean_absolute_difference_as_percent_of_the_mean_size": 1.3, "mean_absolute_difference_in_changes_between_members_as_percent_of_their_mean_size": null}}}, {"quantity": "a typical energy of reaction, in eV", "methods_and_checks": ["Plane-wave PAW DFT in VASP 6.6.1, at Γ, in periodic amorphous cells with no surface, which a learned potential quenched or annealed and DFT relaxed. The learned potential PET-MAD searched the bonds, and r²SCAN+rVV10 repeated a few. The other methods are single points at its structures. A molecule H–Y splits across a bond M–X, to give M–Y and X–H. It reacts, with no second one to help it, and energies have no zero-point term. A top is a path's highest saddle, and its barrier counts from the lowest minimum found before it, inside the film. A lowest value is among the few bonds that DFT repeated, and a typical one is a mean over about three near the potential's median. Energies over the free gas include the strain of making room in a cell of fixed volume, which a surface would spare, and which can outweigh the bonds' own energies in a dense film or for a large molecule. At a metal, Y usually ends among several cations, of which M is only one and needn't be the nearest, so a film's different bonds can give much the same products. In a silicate X may have no second Si, so that the reaction there cuts no bridge between two Si. These reactions missed our thin check against measurements: the lowest energies of reaction were about 1.1 eV (530%) too low, the measured ones lay between our lowest and typical ones, and one of three orders was wrong. In small molecules all four functionals put such tops about 0.2 eV (15%) under CCSD(T)'s, so their agreement doesn't bound the error. A typical value is also unsure by about 0.2 eV (11 to 27%), from the choice of bonds. In films with a metal, a harder search moved values by up to 0.4 eV (about half their size), and a large molecule's typical ones by far more."], "members": [{"member": "borophosphosilicate glass with three B and two P to 14 Si", "note": "It's over 3 bonds.", "r²SCAN+rVV10": 0.42, "r²SCAN": 0.79, "rev-vdW-DF2": 0.4, "PBE0-D3(BJ)": 0.46}, {"member": "phosphosilicate glass with one P to eight Si", "note": "It's over 3 bonds.", "r²SCAN+rVV10": 0.76, "r²SCAN": 1.11, "rev-vdW-DF2": 0.73, "PBE0-D3(BJ)": 0.73}], "agreement": {"margin": 0.1, "all methods": {"on_each_member's_sign": {"agree": 2, "disagree": 0}, "on_each_pair's_order": {"agree": 1, "disagree": 0}}, "r²SCAN against r²SCAN+rVV10": {"on_each_member's_sign": {"agree": 2, "disagree": 0}, "on_each_pair's_order": {"agree": 1, "disagree": 0}, "mean_difference": 0.36, "mean_absolute_difference_as_percent_of_the_mean_size": 61.0, "mean_absolute_difference_in_changes_between_members_as_percent_of_their_mean_size": 5.9}, "rev-vdW-DF2 against r²SCAN+rVV10": {"on_each_member's_sign": {"agree": 2, "disagree": 0}, "on_each_pair's_order": {"agree": 1, "disagree": 0}, "mean_difference": -0.025, "mean_absolute_difference_as_percent_of_the_mean_size": 4.2, "mean_absolute_difference_in_changes_between_members_as_percent_of_their_mean_size": 2.9}, "PBE0-D3(BJ) against r²SCAN+rVV10": {"on_each_member's_sign": {"agree": 2, "disagree": 0}, "on_each_pair's_order": {"agree": 1, "disagree": 0}, "mean_difference": 0.005, "mean_absolute_difference_as_percent_of_the_mean_size": 5.9, "mean_absolute_difference_in_changes_between_members_as_percent_of_their_mean_size": 20.6}}}]}